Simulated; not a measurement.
{"formula": "HgSe", "space_group": "F-43m", "property": "the elastic constants, and the bulk, shear and Young's moduli", "method": {"name": "small strains, starting from the crystal as relaxed in revPBE+D3", "program": "our DFT code", "run_in": "revPBE+D3", "as_run": ["Our DFT code strained the relaxed crystal, in revPBE+D3."], "in_general": "The cell is strained slightly along each independent direction, its atoms are relaxed, and the elastic constants are read from the stresses, in the ground state's own method and magnetic order. The moduli are Hill's means for a dense polycrystal at 0 K. They say how a perfect crystal gives at first, and nothing of when it yields or breaks. Our DFT code, VASP or ABINIT gives the forces and stresses, and our own scripts fit the constants to them. Outside our DFT code they also relax the atoms, and they correct VASP's stress for its cutoff."}, "notes": ["Our DFT code strained the relaxed crystal, in revPBE+D3."], "caution": "Some of these results are doubtful; see the notes after them.", "structure": {"cell": {"a": 6.149}, "sites": [["Hg", "4a", 0, 0, 0], ["Se", "4c", 0.25, 0.25, 0.25]], "relaxed_in": "revPBE+D3", "starting_structure": "a measured one from the Crystallography Open Database"}, "values": {"bulk_modulus_in_GPa": 49, "shear_modulus_in_GPa": 11, "Young's_modulus_in_GPa": 30}, "notes_on_the_results": {"notes": ["Elastic constants in GPa (atoms relaxed under strains of about 2%): C₁₁ = 55.8, C₁₂ = 45.5, C₄₄ = 17.7.", "A polycrystal, by Hill's mean: bulk modulus 48.9 GPa, shear modulus 10.8 GPa, Young's modulus 30.2 GPa, Poisson's ratio 0.40. The crystal is so anisotropic that the mean is only a rough guide, since Reuss's and Voigt's bounds put the shear modulus between 8.9 and 12.7 GPa."]}, "run_times": {"this_calculation": ["Our DFT code, revPBE+D3 relaxation in a fixed cell for the elastic constants, 2 runs (2 atoms, 19×19×19 k-mesh, 3 steps): 19 to 45 s each on 16 vCPUs (Intel Xeon)."]}}